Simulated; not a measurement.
{"formula": "Fe", "space_group": "Cmcm", "property": "magnetic ground state among collinear orders", "method": {"name": "r²SCAN", "program": "dft", "known_error": "On metals of V to Ni other than oxides and halides in our tests, it told rightly whether a magnet has a net moment or is an antiferromagnet in 82 of 96, made strong magnets' net moments 14% too large on average, and gave moments to 13 of 22 that have no magnetic order. Its competing phases and elements may have used any of our builds. Put on one zero, their energies agreed within 0.13 meV per atom in nine of ten, but about one magnetic run in fifty ended in another state."}, "notes": ["The moments are spins alone, and a site's is that within a sphere whose radius is about 0.4 of its atom's shortest bond.", "Moments that are too large can reverse the polarisation's sign, as they do in iron.", "In our tests r²SCAN made most magnetic metals' net moments too large, a few by over half. A weak moment can be several times too large, and even a large one may not be real."], "caution": "Some of these results are doubtful; see the notes after them.", "values": {"magnetic_order": "ferromagnetic", "kind_of_order_is_decided_in_this_method": true, "net_moment_μB_per_formula_unit": 2.79, "magnetisation_T": 2.67, "site_moments_μB": {"Fe": 2.89}, "spin_polarisation_at_fermi_level_percent": -65, "list_of_orders": [{"order": "parallel spins", "energy_meV_per_magnetic_atom": 0}, {"order": "spins opposed in none of the Fe–Fe pairs at 2.41 Å, 1/4 at 2.49 Å and half at 2.65 Å", "energy_meV_per_magnetic_atom": 135}, {"order": "spins opposed in none of the Fe–Fe pairs at 2.41 Å, half at 2.49 Å and none at 2.65 Å", "energy_meV_per_magnetic_atom": 160}, {"order": "spins opposed in none of the Fe–Fe pairs at 2.41 Å, none at 2.49 Å and all at 2.65 Å", "energy_meV_per_magnetic_atom": 230}, {"order": "spins opposed in all of the Fe–Fe pairs at 2.41 Å, none at 2.49 Å and half at 2.65 Å", "energy_meV_per_magnetic_atom": 350}]}, "measured": ["Measured on Fe (γ (fcc)): ordered moment 0.7 μB (for Fe, precipitates in fcc copper, 1.5-4.6 K, neutron diffraction).", "Measured on Fe (γ (fcc), Fm-3m): ordered moment 0.7 μB (for Fe, approximate, metastable γ-Fe at low temperature).", "Measured on Fe (cubic): saturation magnetisation 2.19 T (0 K).", "Measured on Fe (bcc, Im-3m): saturation magnetisation 2.187 T.", "Measured on Fe (Im-3m): saturation magnetisation 2.202 T.", "Measured on Fe (Im-3m): saturation moment per atom 2.22 μB (bulk).", "Measured on Fe (bcc α): saturation moment per atom 2.2 μB.", "Measured on Fe (phase not stated): saturation moment per atom 2.22 μB (bulk crystalline)."], "structure": {"cell": {"a": 2.414, "b": 4.714, "c": 4.271}, "sites": [["Fe", "4c", 0, 0.1359, 0.25]], "relaxed_in": "r²SCAN", "starting_structure": "a calculated one from the Materials Project"}, "ground_state": {"method": "r²SCAN", "program": "dft", "energy_above_hull_meV_per_atom": 115}, "notes_on_the_results": {"notes": ["By their coarse meshes of k-points, the list's energies can be several meV off.", "The polarisation is averaged over about 0.1 eV, and is negative since it favours the minority spin.", "Another structure of this formula, a measured one (COD 9006587) in space group Im-3m, lies 115 meV per atom below the crystal.", "This is the lowest state found from 11 collinear starts. The list's distances and energies, per Fe, are from rougher runs with fewer k-points, on the structure relaxed from parallel spins. With the two compared states relaxed and with the full k-points, the best other state of short period (spins opposed in none of the pairs at 2.41 Å, half at 2.49 Å and none at 2.65 Å) lies 142 meV per Fe higher. An order that turns over less often, as with two layers up and two down, or unevenly, as with one spin in four, lies closer to parallel spins, at +122 meV per Fe with the full k-points, but isn't counted as the best other state. The list leaves out further states, from +264 up."]}}